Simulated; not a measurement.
{"reaction": "InMe2(NEtMe) → InMe2 + NEtMe", "what": "Loss of NEtMe from (ethylmethylamido)dimethylindium as a radical, in the gas", "ligands": {"Me": "methyl", "NEtMe": "ethylmethylamido"}, "about": "Each species is calculated as one uncharged molecule in vacuum, in its lowest form found, whatever its form in a real solid, liquid or vapour. Molecules are chosen to fill series, and some have never been made.", "series": ["Loss of NEtMe from MMe2(NEtMe) as a radical, in the gas", "Loss of X from InMe2X as a radical, in the gas", "Loss of NEtMe from In(NEtMe)Z2 as a radical, in the gas"], "method": {"program": "The DFT code, in Gaussian basis sets, with all electrons and scalar relativity (X2C).", "structures": "Shapes, conformers and spins were searched with the learned potential OrbMol-v2. The lowest few of each spin were then relaxed in PBE0-D3(BJ), which also gave the harmonic vibrations. That used x2c-TZVPPall on C and H, and the energies' basis on other atoms.", "energies": "Single points on those structures, each with a search for lower electronic states, in x2c-TZVPPall (quadruple zeta from K on) with added diffuse functions, and with no counterpoise correction. Open shells are unrestricted, and so is a singlet where that lowers it. Each species has the spin that is lowest in ωB97M-V, which is the main method. ωB97M(2) is a double hybrid.", "CCSD(T)": "On restricted Hartree–Fock orbitals, in x2c-TZVPPall, plus MP2's change on going to x2c-QZVPPall with added diffuse functions. Hf to Hg instead have cc-pwCVTZ-PP and cc-pwCVQZ-PP, with core potentials. The valence is correlated, with any shells just under it, and the rest is frozen. It isn't extrapolated to a complete basis.", "thermal_terms": "An ideal gas at 1 bar, of rigid rotors with PBE0-D3(BJ)'s unscaled harmonic vibrations. The entropy of modes under about 100 cm⁻¹ is damped by Grimme's formula. Only one conformer counts, so entropies and free energies of floppy molecules are rough. All the methods share these terms, and the spin–orbit shift.", "charges_and_bond_orders": "Intrinsic charges and spin populations come from the DFT code's own form of intrinsic atomic orbitals, and bond orders are Wiberg–Mayer indices in similar orbitals.", "spin_orbit_coupling": "Its shift is that of self-consistent two-component PBE0, in a triple-zeta basis with spin–orbit core potentials on heavy atoms. A light degenerate radical has its first-order lowering instead, and a free F, Cl or Br atom has its hydride's shift plus that lowering (an atom's from the DFT code's built-in PBE atom)."}, "check_against_measurements": "This reaction counts as unchecked, as the check had too few cases like it. On 36 measured main-group bond enthalpies (nearly all to H, halogens or alkyls, and none of them to Ga or In), ωB97M-V is off by a mean of 10 kJ/mol (3.1%), and passes the marks that were set beforehand.", "check_of_the_search": "Of 139 random reactions that were searched again, with 2.5 times the effort and other random starts, 0 of 263 species and 2 of 32 saddles came out over 4 kJ/mol lower. The largest fall in a barrier was 41 kJ/mol (13%). The reaction enthalpies moved by a mean of 0.1 kJ/mol (0.04%). That leaves out 1 whose repeat hadn't ended.", "products_less_reactants": {"enthalpy_at_298_K_kJ_per_mol": {"ωB97M-V": 262.1, "PBE0-D3(BJ)": 246.7, "r²SCAN-D4": 235.4, "ωB97M(2)": 270.7, "CCSD(T)": 270.9}, "agreement": "The 5 values agree on its sign. They span 35 kJ/mol, or 14% of ωB97M-V's.", "its_parts_kJ_per_mol": {"ωB97M-V electronic energy": 275.5, "spin–orbit shift": -0.2, "PBE0-D3(BJ) zero-point energy": -14.8, "heating to 298 K": 1.6}, "PBE0-D3(BJ)_entropy_at_298_K_J_per_mol_K": 187, "ωB97M-V_Gibbs_energy_at_1_bar_kJ_per_mol": {"298 K": 206, "500 K": 167, "700 K": 128}, "D3(BJ)_dispersion's_part_of_PBE0's_value_kJ_per_mol": 12.9}, "the_broken_bond_in_PBE0-D3(BJ)": {"ligand": "NEtMe", "distances_Å": {"In–N": 2.036}, "bond_order": 0.92, "relaxed_force_constant_N_per_m": 271, "ligand's_intrinsic_charge_e": -0.36, "ligand's_Bader_charge_e": -0.56, "electronic_energy_to_part_the_unrelaxed_fragments_kJ_per_mol": 275, "their_relaxation_afterwards_kJ_per_mol": {"the rest": -8, "the ligand": -9}}, "ceilings_on_the_rate": {"method": "A rough ceiling, as no path was searched: the equilibrium constant, times the rate at which the two products would rejoin if every collision of hard spheres 5 Å across did so, and at most kT/h. A barrier to rejoining, a change of spin or the need to line up makes the real rate lower, perhaps by powers of ten. It's the forward rate alone, in the high-pressure limit, so a small molecule at a reactor's pressure can be far slower, and a surface far faster. The rates aren't checked against measurements, and an error of 10 kJ/mol changes one 8-fold at 300 °C. The methods share their entropies, whose error can be tenfold too, and isn't in the spread.", "200 °C": {"log10_of_the_rate_per_s": {"ωB97M-V": -9.2, "PBE0-D3(BJ)": -7.5, "r²SCAN-D4": -6.3, "ωB97M(2)": -10.2, "CCSD(T)": -10.2}, "spread_across_methods_in_powers_of_ten": 3.9, "in_ωB97M-V": {"set_by": "the products' parting", "ΔH_kJ_per_mol": 261, "log10_of_the_prefactor_of_exp(−ΔH/RT)_per_s": 19.6}}, "300 °C": {"log10_of_the_rate_per_s": {"ωB97M-V": -4.2, "PBE0-D3(BJ)": -2.8, "r²SCAN-D4": -1.8, "ωB97M(2)": -5.0, "CCSD(T)": -5.0}, "spread_across_methods_in_powers_of_ten": 3.2, "in_ωB97M-V": {"set_by": "the products' parting", "ΔH_kJ_per_mol": 260, "log10_of_the_prefactor_of_exp(−ΔH/RT)_per_s": 19.5}}, "400 °C": {"log10_of_the_rate_per_s": {"ωB97M-V": -0.6, "PBE0-D3(BJ)": 0.6, "r²SCAN-D4": 1.4, "ωB97M(2)": -1.3, "CCSD(T)": -1.3}, "spread_across_methods_in_powers_of_ten": 2.7, "in_ωB97M-V": {"set_by": "the products' parting", "ΔH_kJ_per_mol": 259, "log10_of_the_prefactor_of_exp(−ΔH/RT)_per_s": 19.4}}}, "species": [{"species": "InMe2(NEtMe)", "name": "(ethylmethylamido)dimethylindium", "formula": "C5H14InN", "spin": "singlet", "starts_relaxed": {"by the learned potential": 32, "by DFT, until clearly higher": 2}, "in_PBE0-D3(BJ)": {"bonds_to_the_centre": [{"ligand": "Me", "count": 2, "distances_Å": {"In–C": 2.149}, "bond_order": 0.86, "relaxed_force_constant_N_per_m": 194, "ligand's_intrinsic_charge_e": -0.31}, {"ligand": "NEtMe", "count": 1, "distances_Å": {"In–N": 2.036}, "bond_order": 0.92, "relaxed_force_constant_N_per_m": 271, "ligand's_intrinsic_charge_e": -0.36}], "angles_degrees": {"C–In–C": [134], "C–In–N": [113]}, "centre's_charge_e": {"intrinsic": 0.97, "Bader": 1.32}, "dipole_moment_D": 0.77, "highest_filled_level_eV": -5.63, "orbital_gap_eV": 5.05, "zero_point_energy_kJ_per_mol": 473.7, "entropy_at_298_K_J_per_mol_K": 466, "strongest_harmonic_infrared_bands_[cm⁻¹,km/mol]": [[734, 70], [1033, 85], [1246, 53], [2950, 87], [2958, 149]], "atoms_Å": "In 0.000 0.000 0.000; C 0.039 -2.126 0.309; H -0.848 -2.470 0.839; H 0.092 -2.637 -0.653; H 0.923 -2.399 0.887; C -1.434 1.543 0.426; H -1.718 2.048 -0.499; H -0.992 2.284 1.093; H -2.330 1.138 0.894; C 4.023 0.006 -0.407; C 2.783 -0.155 -1.279; N 1.677 0.697 -0.919; C 1.888 2.086 -1.228; H 4.817 -0.670 -0.733; H 4.416 1.023 -0.451; H 3.787 -0.218 0.636; H 2.456 -1.199 -1.229; H 3.066 0.025 -2.330; H 2.710 2.541 -0.657; H 2.123 2.232 -2.294; H 0.990 2.669 -1.010"}}, {"species": "InMe2", "name": "dimethylindium", "formula": "C2H6In", "spin": "doublet", "⟨S²⟩_in_ωB97M-V": 0.754, "starts_relaxed": {"by the learned potential": 16, "by DFT, until clearly higher": 1}, "in_PBE0-D3(BJ)": {"bonds_to_the_centre": [{"ligand": "Me", "count": 2, "distances_Å": {"In–C": 2.196}, "bond_order": 0.87, "relaxed_force_constant_N_per_m": 154, "ligand's_intrinsic_charge_e": -0.31}], "angles_degrees": {"C–In–C": [118]}, "centre's_charge_e": {"intrinsic": 0.63, "Bader": 0.77}, "centre's_intrinsic_spin_population": 0.71, "dipole_moment_D": 0.25, "highest_filled_level_eV": -4.88, "orbital_gap_eV": 2.68, "zero_point_energy_kJ_per_mol": 181.3, "entropy_at_298_K_J_per_mol_K": 340, "strongest_harmonic_infrared_bands_[cm⁻¹,km/mol]": [[467, 48], [718, 47], [3043, 39], [3134, 24], [3164, 14]], "atoms_Å": "In 0.000 0.000 0.000; C 1.225 0.946 -1.559; H 1.843 1.720 -1.097; H 1.878 0.186 -1.992; H 0.613 1.384 -2.345; C 0.968 -0.555 1.892; H 0.259 -0.539 2.718; H 1.372 -1.564 1.794; H 1.788 0.138 2.093"}}, {"species": "NEtMe", "name": "ethylmethylaminyl radical", "formula": "C3H8N", "smiles": "CC[N]C", "spin": "doublet", "⟨S²⟩_in_ωB97M-V": 0.754}], "run_times": ["search over shapes, conformers and spins, with the learned potential OrbMol-v2, 3 runs (9 to 21 atoms): 22 to 162 s each on 4 vCPUs (AMD EPYC, Intel Xeon).", "PBE0-D3(BJ) relaxations and vibrations, in the DFT code (21 atoms): 305 s on 8 vCPUs (AMD EPYC).", "single points in four functionals, with PBE0's charges and bond orders, in the DFT code (21 atoms): 138 s on 8 vCPUs (AMD EPYC).", "PBE0-D3(BJ) relaxations and vibrations, in the DFT code, 2 runs (9 to 12 atoms): 32 to 76 s each on 4 vCPUs (AMD EPYC).", "single points in four functionals, with PBE0's charges and bond orders, in the DFT code, 2 runs (9 to 12 atoms): 47 to 70 s each on 4 vCPUs (AMD EPYC).", "PBE0 single points without and with spin–orbit coupling, in the DFT code (21 atoms): 17 s on 8 vCPUs (AMD EPYC).", "CCSD(T) in a triple-zeta basis, and MP2 in a quadruple-zeta one, in the DFT code (21 atoms): 330 s on 32 vCPUs (AMD EPYC).", "PBE0 single points without and with spin–orbit coupling, in the DFT code, 2 runs (9 to 12 atoms): 22 to 33 s each on 4 vCPUs (AMD EPYC).", "CCSD(T) in a triple-zeta basis, and MP2 in a quadruple-zeta one, in the DFT code, 2 runs (9 to 12 atoms): 49 to 94 s each on 8 vCPUs (AMD EPYC).", "PBE0-D3(BJ) single points of the two unrelaxed fragments, in the DFT code (9 atoms): 8 s on 4 vCPUs (AMD EPYC)."]}